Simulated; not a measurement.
{"material": "amorphous Si₅₇H₄₃ at 2.102 g/cm³", "family": "covalent amorphous films", "design": {"base": "Si", "second": "H", "second_percent": 43, "third": null, "third_percent": 0, "fourth": null, "fourth_percent": 0, "packing": 101}, "nominal_atomic_percent": {"H": 43.0, "Si": 57.0}, "method": "One cell of this glass, which learned potentials quenched from the melt and DFT then relaxed. One cell's values scatter about the glass's. Springs hindered gas molecules from forming while it was hot, and where there is Si they also hinder any O from bonding to C or H. The density is an input. So fast a quench leaves far more dangling bonds than a real film has, and the composition may really crystallise or unmix. VASP then calculated the cells in r²SCAN+rVV10 at one k-point, without spin. A cell counts as relaxed if no force is over 0.15 eV/Å. A learned potential proposes how the ions follow a strain or a field, and directions in which it slides are pinned. That can leave one cell's modulus a fifth too high. The moduli are Voigt's averages, an upper bound. Neighbours are counted within 0.4 Å of the sum of their covalent radii but not across four-membered rings, and their means are over the atoms other than hydrogen. The mean bond length averages each kind of bond's median, and leaves out bonds to hydrogen. The formation energy is from the elements' crystals and molecules, whose runs had their own cutoff and k-meshes, with no correction. The electrons' responses are plain r²SCAN's. The spectrum is of independent electrons on a finer mesh, with the empty bands raised by HSE06's shift. The index is at 633 nm, from ε∞ in a finite field, with that spectrum's dispersion. A defect's absorption can pull a cell's index below √ε∞.", "check_against_measurements": {"summary": "Against measurements on deposited films, at their measured densities, this method's mean error, and its root-mean-square error in a change, were: Young's modulus 15% high and 31% (9 cases, and 4 with no value); index 31% high and 76% (10 cases, and 7 with no value); dielectric constant κ 4% low and 23% (13 cases, and 1 with no value). Over amorphous materials of all sorts, they were 1% high and 2% for 50 bond lengths, and 1% high and 13% for 53 coordination numbers. The index did no better than predicting no change. No formation energy or thermal conductivity was compared.", "properties": {"Young's modulus": {"bar": "missed, with an error in a change of 31%, against a bar of 22% and 143% for predicting no change", "least_change_taken_as_resolved": "37%"}, "dielectric constant κ": {"bar": "missed, with an error in a change of 23%, against a bar of 15% and 40% for predicting no change", "least_change_taken_as_resolved": "27%"}, "mean bond length": {"bar": "missed, with an error in a change of 2.7% among films, against a bar of 2% and 22% for predicting no change", "least_change_taken_as_resolved": "4%"}, "mean coordination number": {"bar": "missed, with an error in a change of 13% (15% among films), against a bar of 10% and 69% for predicting no change", "least_change_taken_as_resolved": "17%"}}, "failed": {"refractive index": "an error in a change of 76%, against a bar of 3.5% and 18% for predicting no change"}}, "atoms_in_the_cell": {"H": 62, "Si": 82}, "density_g_per_cm3": 2.102, "youngs_modulus_gpa": 76.588, "mean_coordination": 4.024, "mean_bond_length_angstrom": 2.317, "formation_energy_ev_per_atom": 0.22, "pressure_gpa": 5.945, "bulk_modulus_gpa": 63.191, "shear_modulus_gpa": 29.502, "failures": [], "structure_from_the_learned_potential": {"cubic_cell_side_angstrom": 12.317, "positions_angstrom": {"H": [[11.17, 4.412, 11.674], [3.278, 2.934, 8.773], [7.559, 1.376, 7.177], [1.986, 0.205, 7.946], [5.375, 3.029, 5.645], [1.432, 2.331, 7.459], [5.739, 0.96, 5.666], [9.083, 6.611, 8.395], [11.077, 6.922, 11.484], [1.7, 4.171, 4.271], [12.153, 3.179, 7.797], [0.37, 6.027, 0.849], [11.1, 5.463, 9.71], [11.819, 8.061, 1.459], [8.42, 11.485, 3.708], [8.216, 6.49, 2.075], [6.235, 11.515, 2.933], [11.682, 11.198, 12.187], [2.195, 4.471, 6.938], [5.274, 9.209, 2.54], [10.51, 7.041, 1.887], [7.46, 5.173, 11.464], [5.339, 12.034, 7.386], [7.032, 5.503, 8.416], [1.637, 6.773, 7.294], [0.11, 3.443, 10.04], [3.604, 1.478, 6.828], [9.376, 5.473, 10.599], [0.255, 0.042, 8.149], [6.714, 7.486, 7.607], [5.299, 4.12, 8.879], [10.43, 7.242, 3.589], [10.54, 9.374, 0.47], [5.814, 6.793, 3.703], [2.0, 10.907, 2.783], [8.798, 8.721, 1.166], [4.616, 11.897, 5.001], [5.452, 5.178, 10.78], [4.0, 11.144, 2.215], [0.083, 1.015, 11.78], [6.534, 1.326, 3.224], [7.453, 11.668, 6.062], [0.735, 5.345, 8.561], [9.223, 9.26, 3.542], [2.978, 5.565, 9.391], [1.247, 9.394, 3.808], [11.493, 9.688, 3.102], [5.023, 2.065, 7.649], [10.639, 1.176, 2.238], [2.288, 2.028, 3.344], [11.748, 2.822, 1.047], [4.952, 4.87, 4.236], [7.272, 8.366, 2.905], [4.434, 5.577, 7.149], [0.326, 2.909, 3.38], [9.158, 3.579, 12.003], [2.213, 11.935, 4.4], [10.196, 11.365, 2.097], [10.901, 4.726, 6.818], [6.305, 6.583, 9.707], [6.716, 3.636, 7.006], [0.276, 5.365, 3.062]], "Si": [[9.787, 11.069, 8.281], [6.119, 11.485, 10.432], [4.751, 11.737, 8.712], [11.676, 5.204, 5.634], [3.689, 8.582, 8.043], [2.734, 6.774, 4.77], [11.577, 9.998, 9.607], [4.387, 6.887, 6.439], [8.376, 5.412, 7.813], [0.771, 10.725, 0.018], [7.178, 0.79, 5.874], [6.746, 11.18, 1.582], [2.058, 1.453, 1.813], [7.628, 4.011, 0.052], [8.594, 10.225, 4.476], [10.249, 10.578, 6.061], [5.792, 7.76, 0.362], [3.949, 9.106, 12.191], [1.444, 10.617, 10.171], [2.964, 2.144, 9.987], [1.477, 11.916, 5.695], [7.661, 2.052, 9.404], [10.122, 9.938, 11.491], [11.393, 11.163, 2.94], [9.624, 6.605, 11.514], [11.549, 8.649, 6.008], [6.391, 7.84, 10.49], [1.393, 8.666, 5.086], [7.391, 8.944, 1.557], [1.077, 11.751, 2.007], [9.286, 1.804, 2.246], [1.199, 7.233, 11.05], [4.183, 1.11, 1.038], [10.411, 3.39, 10.918], [6.598, 9.428, 5.32], [2.516, 3.001, 4.612], [9.861, 4.053, 2.532], [8.235, 5.993, 5.538], [2.726, 8.701, 10.175], [1.127, 5.231, 1.848], [2.664, 8.417, 1.691], [9.246, 8.668, 8.473], [10.328, 6.963, 5.033], [9.491, 6.076, 1.43], [1.337, 3.453, 10.913], [3.978, 9.839, 2.934], [5.61, 9.491, 9.044], [10.886, 2.438, 7.587], [9.409, 12.11, 11.529], [11.558, 12.118, 5.039], [7.957, 0.656, 0.744], [6.699, 4.235, 2.16], [6.268, 7.176, 5.077], [12.236, 6.311, 9.33], [4.717, 3.416, 4.397], [4.56, 2.478, 11.589], [8.527, 1.944, 4.452], [9.345, 3.534, 8.855], [4.473, 10.423, 5.11], [0.868, 3.153, 0.845], [2.651, 10.009, 6.492], [8.589, 8.442, 10.64], [6.82, 2.051, 11.537], [10.62, 1.874, 5.385], [4.928, 11.282, 0.149], [4.497, 4.768, 11.835], [0.649, 8.507, 0.648], [3.095, 6.298, 2.506], [11.492, 3.525, 4.066], [2.544, 5.403, 10.815], [2.627, 0.01, 9.253], [5.12, 5.799, 1.473], [11.153, 1.166, 10.982], [7.183, 8.901, 7.478], [5.562, 2.241, 2.576], [6.0, 3.036, 8.16], [11.474, 8.162, 8.223], [11.298, 0.498, 8.742], [2.195, 1.641, 6.416], [8.101, 4.209, 4.043], [8.169, 12.135, 9.585], [1.513, 5.643, 6.323]]}}, "structure_relaxed_by_dft": {"cubic_cell_side_angstrom": 12.317, "positions_angstrom": {"H": [[11.399, 4.331, 11.349], [3.412, 2.927, 8.848], [7.574, 1.432, 7.217], [1.826, 0.502, 7.987], [5.254, 2.988, 5.754], [1.546, 2.587, 7.542], [5.694, 0.965, 5.735], [9.127, 6.514, 8.45], [11.399, 6.455, 11.701], [1.72, 4.404, 4.304], [12.102, 3.163, 7.752], [0.562, 6.066, 0.747], [11.057, 5.607, 9.623], [11.859, 7.995, 1.295], [8.298, 11.565, 3.796], [8.213, 6.51, 2.032], [6.152, 11.518, 2.898], [11.689, 11.193, 12.126], [2.167, 4.643, 6.984], [5.251, 9.214, 2.524], [10.573, 6.962, 1.944], [7.527, 5.155, 11.67], [5.185, 11.899, 7.224], [6.989, 5.443, 8.392], [1.557, 6.953, 7.283], [0.333, 3.292, 9.789], [3.564, 1.496, 6.707], [9.446, 5.357, 10.677], [0.187, 12.204, 8.011], [6.851, 7.334, 7.511], [5.242, 4.139, 8.8], [10.243, 7.25, 3.589], [10.564, 9.478, 0.596], [5.782, 6.855, 3.726], [1.867, 10.905, 2.815], [8.833, 8.75, 1.219], [4.574, 11.928, 4.877], [5.465, 5.139, 10.859], [3.932, 11.193, 2.219], [0.046, 0.969, 11.763], [6.487, 1.294, 3.303], [7.434, 11.69, 6.183], [0.725, 5.32, 8.51], [9.124, 9.344, 3.637], [3.08, 5.495, 9.319], [1.023, 9.185, 3.513], [11.346, 9.692, 3.013], [5.017, 1.974, 7.676], [10.698, 1.211, 2.232], [2.225, 2.2, 3.324], [11.713, 2.944, 0.948], [5.06, 4.891, 4.378], [7.305, 8.405, 3.02], [4.278, 5.967, 7.353], [0.298, 2.957, 3.331], [9.316, 3.459, 11.993], [2.144, 0.102, 4.233], [10.048, 11.418, 2.041], [10.908, 4.784, 6.833], [6.957, 6.064, 10.116], [6.721, 3.557, 7.011], [0.198, 5.431, 2.95]], "Si": [[9.702, 11.05, 8.319], [6.003, 11.127, 10.216], [4.54, 11.267, 8.407], [11.661, 5.263, 5.629], [3.922, 8.996, 8.073], [2.719, 6.956, 4.799], [11.608, 10.023, 9.592], [4.35, 7.187, 6.488], [8.359, 5.364, 7.848], [0.783, 10.707, 12.287], [7.14, 0.806, 5.945], [6.717, 11.16, 1.568], [1.972, 1.441, 1.775], [7.726, 3.999, 0.255], [8.48, 10.306, 4.568], [10.195, 10.653, 6.084], [5.862, 7.71, 0.467], [4.05, 9.091, 12.129], [1.476, 10.721, 10.131], [3.131, 2.084, 10.036], [1.412, 12.147, 5.513], [7.594, 2.025, 9.461], [10.223, 9.959, 11.559], [11.261, 11.17, 2.854], [9.926, 6.442, 11.569], [11.449, 8.699, 5.919], [6.822, 7.379, 10.764], [1.251, 8.784, 4.923], [7.427, 8.942, 1.65], [0.988, 11.744, 1.974], [9.312, 1.776, 2.281], [1.31, 7.261, 10.883], [4.109, 1.021, 1.073], [10.412, 3.344, 10.857], [6.497, 9.483, 5.467], [2.44, 3.157, 4.605], [9.777, 4.041, 2.577], [8.165, 5.97, 5.589], [2.812, 8.829, 10.093], [1.163, 5.238, 1.824], [2.705, 8.41, 1.606], [9.317, 8.636, 8.509], [10.222, 6.97, 5.036], [9.508, 6.047, 1.462], [1.406, 3.377, 10.822], [3.949, 9.865, 2.896], [5.887, 8.939, 9.424], [10.862, 2.368, 7.545], [9.358, 12.086, 11.483], [11.48, 12.149, 4.948], [7.975, 0.619, 0.783], [6.574, 4.159, 2.248], [6.236, 7.216, 5.114], [12.257, 6.359, 9.213], [4.663, 3.458, 4.494], [4.624, 2.463, 11.712], [8.451, 1.933, 4.464], [9.312, 3.455, 8.818], [4.329, 10.471, 5.099], [0.864, 3.162, 0.767], [2.354, 10.196, 6.386], [8.898, 8.296, 10.734], [6.886, 2.103, 11.653], [10.566, 1.896, 5.333], [4.972, 11.28, 0.039], [4.469, 4.762, 11.899], [0.705, 8.46, 0.51], [3.079, 6.335, 2.568], [11.479, 3.565, 4.062], [2.582, 5.36, 10.727], [2.67, 0.054, 9.117], [5.088, 5.79, 1.56], [11.144, 1.126, 10.912], [7.214, 8.794, 7.573], [5.451, 2.167, 2.683], [5.952, 3.004, 8.164], [11.545, 8.223, 8.129], [11.305, 0.426, 8.691], [2.134, 1.811, 6.435], [8.017, 4.189, 4.092], [8.024, 12.08, 9.572], [1.499, 5.797, 6.325]]}}, "run_times": ["melt and quenches on learned NEPs in LAMMPS, and an anneal on PET-MAD-S 1.6, 6 runs (144 to 145 atoms): 9,229 to 12,165 s each on 4 vCPUs (AMD EPYC).", "r²SCAN+rVV10 relaxation in VASP, 6 runs (144 to 145 atoms): 394 to 1,805 s each on 16 vCPUs (AMD EPYC).", "r²SCAN response to a field in VASP, 2 runs (144 atoms): 1,354 to 1,661 s each on 16 vCPUs (AMD EPYC).", "r²SCAN+rVV10 force constants in VASP, 2 runs (144 atoms): 1,376 to 1,746 s each on 16 vCPUs (AMD EPYC).", "r²SCAN+rVV10 elastic constants in VASP, 6 runs (144 to 145 atoms): 776 to 1,287 s each on 16 vCPUs (AMD EPYC).", "HSE06 levels in VASP, 4 runs (144 atoms): 73 to 344 s each on 16 vCPUs (AMD EPYC).", "r²SCAN optical spectrum in VASP, 4 runs (144 atoms): 331 to 385 s each on 16 vCPUs (AMD EPYC).", "r²SCAN response to a field in VASP, with no result, 2 runs: 33 to 142 s each on 16 vCPUs (AMD EPYC)."]}